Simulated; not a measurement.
{"material": "PdSi on ZnTe(001)", "family": "semiconductors under one contact", "design": {"semiconductor": "ZnTe", "face": "(001)", "contact": "PdSi"}, "name": "PdSi on ZnTe(001)", "semiconductor": "ZnTe", "semiconductor_face": "(001)", "contact": "PdSi", "contact_structure": "MnP type", "contact_space_group": "Pnma", "spin": "none, so any magnetic order is left out", "terminating_element": null, "segregated_element": null, "method": "Periodic cells of alternating semiconductor and contact, each with two interfaces and its own orientation of the contact, which takes the strain. The learned potential PET-MAD chose each cell's endings and arrangement. Our DFT code then relaxed all but the semiconductor's middle in r²SCAN (PAW, 480 eV). A barrier joins r²SCAN's Fermi level to the bulk's HSE06 band edges through the electrostatic potential in that middle, with spin–orbit coupling in the valence edge. It and the interface energy are means of the cell's two interfaces. The interface energy is against the bulk semiconductor and the strained contact, whose strain energy is the learned potential's, at the chemical potentials given, which are in the middle of any range that is left free, and against the pure element for any added atoms. That with no reservoir has each cell at the potentials that favour it least, of those that the two crystals allow. A relaxation has settled once its forces are under 0.12 eV/Å and the next step promises under 0.03 eV, or once they are under 0.35 eV/Å and two steps have gained under 0.03 eV.", "check_against_measurements": {"summary": "The calculated electron barriers were compared with 84 published values, for cleanly laid metals and a few silicides on 16 semiconductors, and their difference between two semiconductors under one contact was 0.42 eV off (root mean square), or 0.38 eV without two partly finished cases. Diamond, SiC, GaN and ZnO were then set aside, as their barriers had been 0.6 to 1.2 eV off in separate checks of changing the contact, and on the other eleven it was 0.30 eV off, against 0.58 eV for predicting none, with barriers that were 0.16 eV too low on average, and nearly 0.4 eV on ZnS, ZnTe and CdTe. The difference between two contacts on one III–V crystal was worse than predicting none, and so was that between two nitrides or other such compounds on Si or Ge. On Ge, counting a later comparison, six of the seven contacts that were calculated under 0.35 eV measure 0.49 to 0.60. The ordered alloys, InAs, GaSb, AlSb, AlP, BP, BAs, BeTe, CdSe, the polar faces of CdS, compound contacts on any of these but Si and Ge, hole barriers, interface energies and the effect of changing the face are unchecked.", "properties": {"electron barrier": {"bar": "missed, with an error in a change of 0.42 eV, against a bar of 0.40 and 1.50 for predicting no change, once two partly finished cases are counted", "least_change_taken_as_resolved": "0.45 eV"}}, "failed": {"a barrier's change between two contacts on one III–V crystal": "an error in a change of 0.22 eV, against a bar of 0.40 and 0.17 for predicting no change", "a barrier's change between two nitrides or other such compounds on Si or Ge": "an error in a change of 0.36 eV, against a bar of 0.40 and 0.26 for predicting no change"}}, "notes": ["every interface is clean and at 0 K; the search lets the outer 3 to 4 Å of each crystal mix, which for a reactive metal can take up most or all of the contact, as that may be only 11 Å thick", "the search is short and can miss the lowest arrangement, and the barriers have no image lowering or band bending", "the k-mesh is shifted to leave out the zone's centre, so states at a band's very edge aren't sampled; a negative barrier means that the Fermi level lies in the band, and its size is rough", "VASP supplied the band edges' small steps from the k-mesh to the true extrema, and the spin–orbit shift"], "caution": "Some of these results are doubtful; see the notes after them.", "electron_barrier_eV": 1.18, "hole_barrier_eV": 0.78, "hse06_band_gap_eV": 1.96, "interface_energy_J_per_m2": 0.64, "interface_energy_with_no_reservoir_J_per_m2": 1.21, "values_are": "means over the cells", "cells_without_a_result": 0, "barrier_standard_error_eV": 0.1, "barrier_standard_error_is": "from the 0.14 eV by which such a contact's cells usually scatter", "chemical_potentials_against_the_elements_eV": {"Zn": -0.57, "Te": -0.57, "Pd": -0.51, "Si": -0.51}, "cells": [{"contact_face": "(100)", "contact_strains_percent": [4.7, 1.2], "area_angstrom2": 112.2, "formula": "Pd62Si50Te54Zn48", "electron_barrier_eV": 1.15, "hole_barrier_eV": 0.81, "interface_energy_J_per_m2": 0.74, "k_mesh": [4, 2, 1], "largest_force_eV_per_angstrom": 0.068, "relaxation_settled": true, "thickest_mixed_layer_angstrom": 0.0, "contact_atoms": 112, "contact_atoms_over_3.6_angstrom_from_the_semiconductors": 83, "structure_from_the_learned_potential": {"lattice_angstrom": [[4.324, 8.647, 0.0], [-8.647, 8.647, 0.0], [-1.194, -1.088, 41.91]], "species": ["Pd", "Pd", "Pd", "Pd", "Pd", "Pd", "Pd", "Pd", "Pd", "Pd", "Si", "Si", "Si", "Si", "Si", "Si", "Si", "Si", "Si", "Si", "Pd", "Pd", "Pd", "Pd", "Pd", "Pd", "Pd", "Pd", "Pd", "Pd", "Te", "Te", "Te", "Te", "Te", "Te", "Zn", "Zn", "Zn", "Zn", "Zn", "Zn", "Te", "Te", "Te", "Te", "Te", "Te", "Zn", "Zn", "Zn", "Zn", "Zn", "Zn", "Te", "Te", "Te", "Te", "Te", "Te", "Zn", "Zn", "Zn", "Zn", "Zn", "Zn", "Te", "Te", "Te", "Te", "Te", "Te", "Zn", "Zn", "Zn", "Zn", "Zn", "Zn", "Te", "Te", "Te", "Te", "Te", "Te", "Zn", "Zn", "Zn", "Zn", "Zn", "Zn", "Te", "Te", "Te", "Te", "Te", "Te", "Zn", "Zn", "Zn", "Zn", "Zn", "Zn", "Te", "Te", "Te", "Te", "Te", "Te", "Zn", "Zn", "Zn", "Zn", "Zn", "Zn", "Te", "Te", "Te", "Te", "Te", "Te", "Zn", "Zn", "Zn", "Zn", "Zn", "Zn", "Te", "Te", "Te", "Te", "Te", "Te", "Pd", "Pd", "Pd", "Pd", "Pd", "Pd", "Pd", "Pd", "Pd", "Pd", "Pd", "Pd", "Si", "Si", "Si", "Si", "Si", "Si", "Si", "Si", "Si", "Si", "Pd", "Pd", "Pd", "Pd", "Pd", "Pd", "Pd", "Pd", "Pd", "Pd", "Si", "Si", "Si", "Si", "Si", "Si", "Si", "Si", "Si", "Si", "Pd", "Pd", "Pd", "Pd", "Pd", "Pd", "Pd", "Pd", "Pd", "Pd", "Si", "Si", "Si", "Si", "Si", "Si", "Si", "Si", "Si", "Si", "Pd", "Pd", "Pd", "Pd", "Pd", "Pd", "Pd", "Pd", "Pd", "Pd", "Si", "Si", "Si", "Si", "Si", "Si", "Si", "Si", "Si", "Si"], "cartesian_positions_angstrom": [[2.104, 6.538, -17.705], [-5.692, 11.644, -17.687], [-0.687, 7.592, -17.632], [1.232, 9.99, -17.626], [-3.948, 4.726, -17.61], [-4.82, 8.205, -17.605], [-2.388, 14.5, -17.608], [-1.532, 11.012, -17.579], [0.18, 4.062, -17.542], [-7.605, 9.292, -17.544], [-4.699, 13.793, -16.649], [-3.832, 10.333, -16.556], [3.094, 8.623, -16.503], [-3.042, 6.827, -16.422], [-2.038, 3.414, -16.403], [0.523, 6.092, -15.932], [-1.271, 12.903, -15.857], [-6.376, 7.703, -15.801], [-0.384, 9.466, -15.807], [-7.244, 11.175, -15.782], [2.785, 6.635, -15.123], [-4.997, 11.965, -15.109], [1.873, 10.032, -14.981], [-3.025, 14.22, -14.976], [-1.236, 7.39, -14.962], [-3.356, 4.819, -14.936], [-4.146, 8.508, -14.939], [-2.161, 10.83, -14.884], [-8.139, 9.013, -14.84], [-0.231, 4.15, -14.809], [0.124, 11.213, -13.169], [-4.228, 6.569, -13.029], [-4.383, 10.54, -12.977], [-0.128, 2.178, -12.951], [-4.262, 15.492, -12.942], [-0.041, 6.209, -12.877], [-2.116, 10.839, -11.612], [2.195, 6.487, -11.484], [-6.36, 6.492, -11.478], [-6.564, 10.778, -11.438], [-2.2, 6.489, -11.374], [2.078, 10.792, -11.365], [-2.156, 12.964, -10.005], [-2.109, 8.714, -9.978], [-6.464, 12.966, -9.965], [2.126, 8.618, -9.917], [-6.476, 8.636, -9.913], [-2.186, 4.319, -9.874], [-4.28, 8.68, -8.423], [-4.302, 12.964, -8.428], [0.018, 4.321, -8.401], [-4.327, 17.28, -8.397], [-0.038, 12.976, -8.383], [-0.019, 8.651, -8.369], [0.004, 2.155, -6.89], [-0.0, 6.479, -6.88], [-0.007, 10.816, -6.869], [-4.324, 6.511, -6.898], [-4.317, 10.823, -6.888], [-4.324, 15.115, -6.892], [-6.486, 6.486, -5.35], [-6.486, 10.809, -5.35], [2.162, 6.486, -5.35], [-2.162, 2.162, -5.35], [-2.162, 6.486, -5.35], [-2.162, 10.809, -5.35], [-6.486, 8.647, -3.822], [-6.486, 12.971, -3.822], [2.162, 8.647, -3.822], [-2.162, 4.324, -3.822], [-2.162, 8.647, -3.822], [-2.162, 12.971, -3.822], [-4.324, 4.324, -2.293], [-4.324, 8.647, -2.293], [-4.324, 12.971, -2.293], [4.324, 8.647, -2.293], [0.0, 4.324, -2.293], [0.0, 8.647, -2.293], [-4.324, 6.486, -0.764], [-4.324, 10.809, -0.764], [-4.324, 15.133, -0.764], [0.0, 2.162, -0.764], [0.0, 6.486, -0.764], [0.0, 10.809, -0.764], [-2.162, 2.162, 0.764], [-2.162, 6.486, 0.764], [-2.162, 10.809, 0.764], [-6.486, 6.486, 0.764], [-6.486, 10.809, 0.764], [2.162, 6.486, 0.764], [-2.162, 4.324, 2.293], [-2.162, 8.647, 2.293], [-2.162, 12.971, 2.293], [-6.486, 8.647, 2.293], [-6.486, 12.971, 2.293], [2.162, 8.647, 2.293], [4.324, 8.647, 3.822], [0.0, 4.324, 3.822], [0.0, 8.647, 3.822], [0.0, 12.971, 3.822], [-4.324, 8.647, 3.822], [-4.324, 12.971, 3.822], [0.0, 2.162, 5.35], [0.0, 6.486, 5.35], [0.0, 10.809, 5.35], [-4.324, 6.486, 5.35], [-4.324, 10.809, 5.35], [-4.324, 15.133, 5.35], [-6.484, 6.492, 6.865], [-6.479, 10.808, 6.863], [2.16, 6.474, 6.847], [2.154, 10.805, 6.855], [-2.172, 6.485, 6.882], [-2.156, 10.806, 6.89], [-6.465, 12.981, 8.396], [-2.076, 8.64, 8.418], [-6.388, 8.65, 8.4], [2.214, 8.628, 8.401], [-2.268, 4.291, 8.413], [-2.183, 13.0, 8.431], [-0.033, 4.272, 9.768], [-8.556, 8.58, 9.864], [-4.23, 8.752, 9.96], [-4.336, 12.919, 9.979], [0.174, 8.698, 10.051], [-4.383, 4.399, 10.072], [-0.066, 2.144, 11.334], [-0.952, 10.754, 11.346], [-0.216, 6.396, 11.345], [-4.065, 15.138, 11.502], [-4.058, 6.604, 11.552], [-4.622, 10.822, 11.613], [1.612, 10.606, 11.926], [2.119, 7.591, 11.961], [-6.751, 10.639, 13.383], [-5.963, 7.041, 13.442], [0.07, 8.873, 13.458], [-1.982, 6.306, 13.471], [-2.794, 9.989, 13.505], [1.017, 5.444, 13.534], [-0.641, 12.29, 13.528], [-3.566, 13.35, 13.603], [-4.358, 16.922, 13.62], [-0.865, 3.092, 13.69], [1.204, 10.916, 14.284], [1.948, 7.58, 14.319], [-5.054, 9.187, 14.336], [-5.886, 12.732, 14.392], [-4.198, 5.744, 14.431], [-1.642, 8.373, 14.984], [-2.423, 11.829, 15.099], [-3.313, 15.295, 15.122], [0.243, 1.477, 15.126], [-0.694, 4.975, 15.147], [-6.171, 10.816, 16.108], [-5.336, 7.339, 16.135], [0.727, 9.085, 16.134], [-2.554, 6.339, 16.148], [-3.434, 9.688, 16.151], [1.6, 5.65, 16.171], [-0.126, 12.505, 16.177], [3.489, 8.006, 16.211], [-4.295, 13.183, 16.209], [-1.663, 2.779, 16.235], [-7.174, 8.7, 17.115], [0.621, 3.522, 17.115], [-0.261, 6.991, 17.086], [-1.137, 10.399, 17.073], [-1.982, 13.864, 17.113], [-5.437, 14.757, 17.92], [2.325, 9.561, 17.915], [-2.843, 4.367, 17.907], [-3.729, 7.83, 17.907], [-4.581, 11.276, 17.897], [-6.013, 7.116, 18.857], [-6.874, 10.591, 18.846], [0.905, 5.418, 18.86], [0.036, 8.864, 18.858], [-0.822, 12.294, 18.864], [-4.449, 16.873, 18.901], [-0.983, 3.036, 18.909], [-1.86, 6.486, 18.868], [-2.721, 9.946, 18.869], [-3.582, 13.393, 18.892], [-5.016, 9.243, 19.821], [-5.88, 12.712, 19.829], [1.904, 7.532, 19.836], [1.047, 10.978, 19.838], [-4.153, 5.772, 19.821], [-3.29, 15.3, 20.639], [0.174, 1.474, 20.641], [-0.693, 4.927, 20.638], [-1.56, 8.375, 20.634], [-2.414, 11.831, 20.64], [-5.322, 7.351, 21.582], [-6.179, 10.811, 21.558], [1.608, 5.623, 21.559], [0.746, 9.087, 21.584], [-0.12, 12.535, 21.593], [3.5, 8.005, 21.625], [-1.691, 2.812, 21.634], [-2.563, 6.252, 21.597], [-3.418, 9.714, 21.602], [-4.271, 13.178, 21.605], [-7.192, 8.68, 22.566], [0.592, 3.492, 22.563], [-0.27, 6.982, 22.54], [-1.126, 10.416, 22.561], [-1.97, 13.879, 22.567], [-5.431, 14.755, 23.346], [2.329, 9.551, 23.388], [-2.855, 4.372, 23.389], [-3.727, 7.832, 23.345], [-4.573, 11.276, 23.342]]}, "structure_relaxed_in_r2scan": {"lattice_angstrom": [[4.324, 8.647, 0.0], [-8.647, 8.647, 0.0], [-1.191, -1.078, 41.928]], "species": ["Pd", "Pd", "Pd", "Pd", "Pd", "Pd", "Pd", "Pd", "Pd", "Pd", "Si", "Si", "Si", "Si", "Si", "Si", "Si", "Si", "Si", "Si", "Pd", "Pd", "Pd", "Pd", "Pd", "Pd", "Pd", "Pd", "Pd", "Pd", "Te", "Te", "Te", "Te", "Te", "Te", "Zn", "Zn", "Zn", "Zn", "Zn", "Zn", "Te", "Te", "Te", "Te", "Te", "Te", "Zn", "Zn", "Zn", "Zn", "Zn", "Zn", "Te", "Te", "Te", "Te", "Te", "Te", "Zn", "Zn", "Zn", "Zn", "Zn", "Zn", "Te", "Te", "Te", "Te", "Te", "Te", "Zn", "Zn", "Zn", "Zn", "Zn", "Zn", "Te", "Te", "Te", "Te", "Te", "Te", "Zn", "Zn", "Zn", "Zn", "Zn", "Zn", "Te", "Te", "Te", "Te", "Te", "Te", "Zn", "Zn", "Zn", "Zn", "Zn", "Zn", "Te", "Te", "Te", "Te", "Te", "Te", "Zn", "Zn", "Zn", "Zn", "Zn", "Zn", "Te", "Te", "Te", "Te", "Te", "Te", "Zn", "Zn", "Zn", "Zn", "Zn", "Zn", "Te", "Te", "Te", "Te", "Te", "Te", "Pd", "Pd", "Pd", "Pd", "Pd", "Pd", "Pd", "Pd", "Pd", "Pd", "Pd", "Pd", "Si", "Si", "Si", "Si", "Si", "Si", "Si", "Si", "Si", "Si", "Pd", "Pd", "Pd", "Pd", "Pd", "Pd", "Pd", "Pd", "Pd", "Pd", "Si", "Si", "Si", "Si", "Si", "Si", "Si", "Si", "Si", "Si", "Pd", "Pd", "Pd", "Pd", "Pd", "Pd", "Pd", "Pd", "Pd", "Pd", "Si", "Si", "Si", "Si", "Si", "Si", "Si", "Si", "Si", "Si", "Pd", "Pd", "Pd", "Pd", "Pd", "Pd", "Pd", "Pd", "Pd", "Pd", "Si", "Si", "Si", "Si", "Si", "Si", "Si", "Si", "Si", "Si"], "cartesian_positions_angstrom": [[2.11, 6.541, -17.69], [-5.693, 11.644, -17.683], [-0.685, 7.575, -17.652], [1.233, 9.974, -17.626], [-3.968, 4.751, -17.615], [-4.82, 8.173, -17.597], [-2.414, 14.455, -17.63], [-1.538, 11.012, -17.583], [0.178, 4.044, -17.559], [-7.634, 9.276, -17.561], [-4.722, 13.784, -16.661], [-3.846, 10.321, -16.568], [3.059, 8.625, -16.509], [-3.051, 6.816, -16.419], [-2.047, 3.438, -16.452], [0.515, 6.085, -15.948], [-1.28, 12.927, -15.842], [-6.384, 7.711, -15.773], [-0.387, 9.47, -15.81], [-7.25, 11.186, -15.756], [2.785, 6.627, -15.098], [-4.997, 11.944, -15.109], [1.868, 10.118, -14.989], [-3.059, 14.244, -15.002], [-1.23, 7.382, -14.992], [-3.361, 4.811, -14.937], [-4.154, 8.501, -14.933], [-2.175, 10.835, -14.911], [-8.184, 9.043, -14.881], [-0.265, 4.167, -14.836], [0.126, 11.191, -13.138], [-4.174, 6.554, -13.026], [-4.356, 10.541, -12.98], [-0.136, 2.191, -12.957], [-4.24, 15.519, -12.942], [-0.016, 6.269, -12.897], [-2.116, 10.827, -11.598], [2.218, 6.477, -11.501], [-6.326, 6.476, -11.513], [-6.572, 10.788, -11.478], [-2.162, 6.483, -11.377], [2.086, 10.772, -11.368], [-2.147, 12.964, -9.996], [-2.103, 8.706, -9.955], [-6.463, 12.963, -9.965], [2.139, 8.606, -9.904], [-6.468, 8.633, -9.935], [-2.177, 4.309, -9.865], [-4.286, 8.679, -8.431], [-4.301, 12.965, -8.436], [0.022, 4.317, -8.404], [-4.311, 17.279, -8.408], [-0.026, 12.975, -8.386], [-0.007, 8.647, -8.367], [0.007, 2.15, -6.88], [0.0, 6.475, -6.868], [-0.004, 10.816, -6.86], [-4.325, 6.509, -6.887], [-4.316, 10.821, -6.881], [-4.32, 15.118, -6.884], [-6.486, 6.486, -5.35], [-6.486, 10.809, -5.35], [2.162, 6.486, -5.35], [-2.162, 2.162, -5.35], [-2.162, 6.486, -5.35], [-2.162, 10.809, -5.35], [-6.486, 8.647, -3.822], [-6.486, 12.971, -3.822], [2.162, 8.647, -3.822], [-2.162, 4.324, -3.822], [-2.162, 8.647, -3.822], [-2.162, 12.971, -3.822], [-4.324, 4.324, -2.293], [-4.324, 8.647, -2.293], [-4.324, 12.971, -2.293], [4.324, 8.647, -2.293], [0.0, 4.324, -2.293], [0.0, 8.647, -2.293], [-4.324, 6.486, -0.764], [-4.324, 10.809, -0.764], [-4.324, 15.133, -0.764], [0.0, 2.162, -0.764], [0.0, 6.486, -0.764], [0.0, 10.809, -0.764], [-2.162, 2.162, 0.764], [-2.162, 6.486, 0.764], [-2.162, 10.809, 0.764], [-6.486, 6.486, 0.764], [-6.486, 10.809, 0.764], [2.162, 6.486, 0.764], [-2.162, 4.324, 2.293], [-2.162, 8.647, 2.293], [-2.162, 12.971, 2.293], [-6.486, 8.647, 2.293], [-6.486, 12.971, 2.293], [2.162, 8.647, 2.293], [4.324, 8.647, 3.822], [0.0, 4.324, 3.822], [0.0, 8.647, 3.822], [0.0, 12.971, 3.822], [-4.324, 8.647, 3.822], [-4.324, 12.971, 3.822], [0.0, 2.162, 5.35], [0.0, 6.486, 5.35], [0.0, 10.809, 5.35], [-4.324, 6.486, 5.35], [-4.324, 10.809, 5.35], [-4.324, 15.133, 5.35], [-6.485, 6.479, 6.874], [-6.474, 10.815, 6.866], [2.16, 6.471, 6.85], [2.154, 10.817, 6.865], [-2.174, 6.503, 6.902], [-2.157, 10.805, 6.912], [-6.433, 12.986, 8.394], [-2.04, 8.653, 8.437], [-6.386, 8.651, 8.372], [2.225, 8.627, 8.383], [-2.262, 4.301, 8.412], [-2.159, 12.999, 8.45], [-0.005, 4.265, 9.768], [-8.545, 8.607, 9.855], [-4.226, 8.736, 9.951], [-4.312, 12.927, 10.02], [0.264, 8.723, 10.147], [-4.35, 4.38, 10.131], [-0.132, 2.153, 11.322], [-1.038, 10.732, 11.379], [-0.217, 6.374, 11.325], [-3.972, 15.189, 11.523], [-4.06, 6.61, 11.561], [-4.69, 10.795, 11.57], [1.524, 10.716, 11.884], [2.117, 7.606, 11.927], [-6.794, 10.662, 13.384], [-5.978, 7.025, 13.428], [0.063, 8.938, 13.472], [-1.971, 6.326, 13.474], [-2.844, 10.035, 13.498], [0.979, 5.472, 13.533], [-0.662, 12.295, 13.52], [-3.609, 13.365, 13.607], [-4.387, 16.881, 13.63], [-0.888, 3.071, 13.679], [1.19, 10.97, 14.278], [1.931, 7.612, 14.291], [-5.073, 9.181, 14.309], [-5.912, 12.743, 14.385], [-4.182, 5.726, 14.411], [-1.689, 8.373, 14.942], [-2.437, 11.85, 15.108], [-3.319, 15.286, 15.14], [0.233, 1.481, 15.13], [-0.717, 4.978, 15.139], [-6.182, 10.801, 16.102], [-5.352, 7.302, 16.121], [0.717, 9.075, 16.131], [-2.557, 6.339, 16.148], [-3.446, 9.707, 16.147], [1.582, 5.644, 16.16], [-0.122, 12.483, 16.178], [3.487, 8.006, 16.205], [-4.314, 13.174, 16.208], [-1.66, 2.779, 16.231], [-7.165, 8.683, 17.124], [0.63, 3.514, 17.124], [-0.259, 6.99, 17.104], [-1.139, 10.388, 17.078], [-1.974, 13.829, 17.126], [-5.442, 14.754, 17.92], [2.333, 9.544, 17.916], [-2.829, 4.353, 17.913], [-3.732, 7.824, 17.897], [-4.588, 11.277, 17.912], [-6.011, 7.113, 18.851], [-6.883, 10.584, 18.849], [0.894, 5.413, 18.856], [0.028, 8.869, 18.848], [-0.83, 12.305, 18.87], [-4.44, 16.852, 18.892], [-0.975, 3.014, 18.898], [-1.862, 6.485, 18.863], [-2.733, 9.933, 18.858], [-3.585, 13.396, 18.888], [-5.028, 9.236, 19.824], [-5.897, 12.702, 19.832], [1.89, 7.529, 19.842], [1.037, 10.979, 19.842], [-4.159, 5.769, 19.832], [-3.301, 15.3, 20.64], [0.165, 1.469, 20.644], [-0.699, 4.925, 20.631], [-1.567, 8.377, 20.632], [-2.432, 11.829, 20.637], [-5.325, 7.343, 21.602], [-6.177, 10.797, 21.578], [1.612, 5.616, 21.57], [0.744, 9.095, 21.594], [-0.115, 12.525, 21.602], [3.489, 8.012, 21.628], [-1.697, 2.817, 21.633], [-2.566, 6.246, 21.605], [-3.426, 9.707, 21.606], [-4.284, 13.181, 21.598], [-7.184, 8.676, 22.585], [0.606, 3.489, 22.559], [-0.26, 6.978, 22.528], [-1.124, 10.42, 22.567], [-1.969, 13.87, 22.568], [-5.419, 14.75, 23.339], [2.33, 9.555, 23.381], [-2.851, 4.361, 23.386], [-3.715, 7.825, 23.342], [-4.562, 11.26, 23.329]]}}, {"contact_face": "(110)", "contact_strains_percent": [-0.2, -6.8], "area_angstrom2": 37.4, "formula": "Pd18Si16Te16Zn14", "electron_barrier_eV": 1.22, "hole_barrier_eV": 0.74, "interface_energy_J_per_m2": 0.53, "k_mesh": [4, 4, 1], "largest_force_eV_per_angstrom": 0.074, "relaxation_settled": true, "thickest_mixed_layer_angstrom": 0.0, "contact_atoms": 34, "contact_atoms_over_3.6_angstrom_from_the_semiconductors": 26, "structure_from_the_learned_potential": {"lattice_angstrom": [[4.324, 4.324, 0.0], [-4.324, 4.324, 0.0], [0.241, 4.045, 36.85]], "species": ["Pd", "Pd", "Si", "Si", "Pd", "Pd", "Si", "Si", "Pd", "Pd", "Te", "Te", "Zn", "Zn", "Te", "Te", "Zn", "Zn", "Te", "Te", "Zn", "Zn", "Te", "Te", "Zn", "Zn", "Te", "Te", "Zn", "Zn", "Te", "Te", "Zn", "Zn", "Te", "Te", "Zn", "Zn", "Te", "Te", "Pd", "Pd", "Si", "Si", "Pd", "Pd", "Si", "Si", "Pd", "Pd", "Si", "Si", "Pd", "Pd", "Si", "Si", "Pd", "Pd", "Si", "Si", "Pd", "Pd", "Si", "Si"], "cartesian_positions_angstrom": [[1.15, 3.44, -14.734], [-3.174, 3.333, -14.663], [2.265, 5.589, -14.023], [-1.044, 7.647, -13.466], [0.165, 1.16, -13.325], [0.042, 5.506, -13.218], [-2.076, 4.407, -12.671], [0.246, 3.286, -12.286], [-1.884, 2.31, -11.684], [-2.116, 6.541, -11.594], [2.195, 4.424, -10.047], [-2.173, 4.346, -9.823], [0.095, 4.342, -8.432], [4.258, 4.307, -8.384], [0.006, 2.172, -6.902], [-0.004, 6.479, -6.88], [2.162, 6.486, -5.35], [2.162, 2.162, -5.35], [-2.162, 4.324, -3.822], [2.162, 4.324, -3.822], [4.324, 4.324, -2.293], [0.0, 4.324, -2.293], [0.0, 2.162, -0.764], [0.0, 6.486, -0.764], [2.162, 6.486, 0.764], [2.162, 2.162, 0.764], [-2.162, 4.324, 2.293], [2.162, 4.324, 2.293], [4.324, 4.324, 3.822], [0.0, 4.324, 3.822], [0.0, 2.162, 5.35], [0.0, 6.486, 5.35], [2.168, 6.49, 6.874], [2.156, 2.151, 6.868], [2.146, 4.314, 8.398], [-2.158, 4.325, 8.425], [-0.028, 8.576, 9.903], [0.011, 4.416, 9.952], [0.017, 2.142, 11.343], [0.097, 6.515, 11.569], [-2.112, 6.509, 13.122], [-2.015, 2.408, 13.21], [-1.042, 4.545, 13.806], [0.079, 2.216, 14.204], [1.182, 4.342, 14.738], [-3.163, 4.456, 14.851], [-1.005, 7.573, 14.999], [1.264, 6.56, 15.552], [-0.992, 1.113, 16.198], [-0.886, 5.441, 16.262], [0.167, 3.287, 16.681], [-3.112, 5.376, 17.197], [-2.023, 3.25, 17.65], [2.347, 3.218, 17.682], [0.158, 6.459, 18.199], [2.423, 5.399, 18.677], [-4.114, 4.28, 19.214], [0.232, 4.259, 19.162], [1.348, 2.149, 19.7], [-1.914, 4.207, 20.179], [-0.83, 2.071, 20.692], [-0.798, 6.348, 20.725], [1.325, 5.259, 21.183], [3.558, 4.217, 21.687]]}, "structure_relaxed_in_r2scan": {"lattice_angstrom": [[4.324, 4.324, 0.0], [-4.324, 4.324, 0.0], [0.206, 4.083, 36.839]], "species": ["Pd", "Pd", "Si", "Si", "Pd", "Pd", "Si", "Si", "Pd", "Pd", "Te", "Te", "Zn", "Zn", "Te", "Te", "Zn", "Zn", "Te", "Te", "Zn", "Zn", "Te", "Te", "Zn", "Zn", "Te", "Te", "Zn", "Zn", "Te", "Te", "Zn", "Zn", "Te", "Te", "Zn", "Zn", "Te", "Te", "Pd", "Pd", "Si", "Si", "Pd", "Pd", "Si", "Si", "Pd", "Pd", "Si", "Si", "Pd", "Pd", "Si", "Si", "Pd", "Pd", "Si", "Si", "Pd", "Pd", "Si", "Si"], "cartesian_positions_angstrom": [[1.195, 3.413, -14.72], [-3.107, 3.318, -14.615], [2.28, 5.546, -13.982], [-1.0, 7.641, -13.446], [0.19, 1.167, -13.328], [0.04, 5.501, -13.22], [-2.064, 4.452, -12.636], [0.232, 3.285, -12.303], [-1.926, 2.329, -11.691], [-2.125, 6.574, -11.571], [2.177, 4.451, -10.038], [-2.198, 4.358, -9.812], [0.073, 4.335, -8.444], [4.232, 4.302, -8.384], [-0.0, 2.172, -6.89], [-0.005, 6.474, -6.869], [2.162, 6.486, -5.35], [2.162, 2.162, -5.35], [-2.162, 4.324, -3.822], [2.162, 4.324, -3.822], [4.324, 4.324, -2.293], [0.0, 4.324, -2.293], [0.0, 2.162, -0.764], [0.0, 6.486, -0.764], [2.162, 6.486, 0.764], [2.162, 2.162, 0.764], [-2.162, 4.324, 2.293], [2.162, 4.324, 2.293], [4.324, 4.324, 3.822], [0.0, 4.324, 3.822], [0.0, 2.162, 5.35], [0.0, 6.486, 5.35], [2.17, 6.485, 6.88], [2.155, 2.142, 6.875], [2.147, 4.307, 8.389], [-2.154, 4.314, 8.423], [-0.03, 8.542, 9.911], [0.013, 4.386, 9.97], [0.037, 2.111, 11.337], [0.128, 6.486, 11.565], [-2.07, 6.488, 13.1], [-1.99, 2.37, 13.215], [-1.032, 4.524, 13.832], [0.13, 2.222, 14.168], [1.184, 4.327, 14.749], [-3.152, 4.475, 14.853], [-1.0, 7.605, 14.979], [1.233, 6.565, 15.512], [-0.996, 1.171, 16.151], [-0.9, 5.474, 16.25], [0.136, 3.324, 16.68], [-3.14, 5.377, 17.187], [-2.063, 3.264, 17.625], [2.32, 3.254, 17.639], [0.116, 6.487, 18.217], [2.452, 5.427, 18.664], [-4.112, 4.293, 19.253], [0.225, 4.28, 19.119], [1.358, 2.196, 19.708], [-1.904, 4.184, 20.153], [-0.815, 2.066, 20.734], [-0.807, 6.329, 20.749], [1.308, 5.254, 21.183], [3.575, 4.206, 21.688]]}}], "notes_on_the_results": {"notes": ["in cells 1 and 2 the two interfaces together are rich in the semiconductor's anions, as the search could choose among a face's endings and add atoms; a real contact with fewer to draw on could have another barrier", "the search could add or remove atoms at the chemical potentials given, as if from a reservoir, and the interface energy includes what that gained; had the two crystals been their only source, with pure elements left over, the same cells would give 1.21 J/m², or less if those elements reacted in turn", "the calculated gap is 0.2 to 0.4 eV narrower than the measured one"]}, "run_times": ["structure search with the learned potential PET-MAD, 2 runs (64 to 214 atoms): 641 to 1,183 s each on 16 vCPUs (AMD EPYC).", "r²SCAN relaxation in our DFT code (214 atoms): 297 s on 60 vCPUs (Intel Xeon).", "r²SCAN single point in our DFT code (214 atoms): 1,132 s on 60 vCPUs (Intel Xeon).", "r²SCAN relaxation in our DFT code (64 atoms): 51 s on 16 vCPUs (Intel Xeon).", "r²SCAN single point in our DFT code (64 atoms): 35 s on 16 vCPUs (AMD EPYC)."]}